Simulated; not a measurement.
{"formula": "La2Zn3In2", "space_group": "C2/m", "property": "optical response and colour of a metal", "method": {"name": "r²SCAN", "program": "dft", "known_error": "In our tests on 21 metals, its reflectance near 633 nm missed the measured one by 4 percentage points in the median, but by 19 to 28 in copper, TiN and AuAl₂, and in an earlier test by 38 in VN."}, "notes": ["The spectrum is that of independent particles, without local fields or spin–orbit coupling. The free electrons' damping isn't calculated, but taken as 0.1 eV. The transitions between bands are smeared by 0.1 eV, and their lifetimes, which would smooth peaks and dips, are left out.", "A reflectance is a flat surface's at normal incidence, and the colour is that of its mirror reflection in daylight. They and ε are means over polarisations. The film is free-standing and has that mean ε, and the sunlight is AM1.5G. The sphere is far smaller than the wavelength, and a value for a range is a mean over photon energy.", "r²SCAN misplaces the f levels of La, so the transitions from or to them are unreliable.", "The lowest plasmon is taken as the first energy at which ε₁ rises through zero with an ε₂ under 2, or under 5 if that zero is sharp. The strongest peak of energy loss can lie far higher. Over 8 eV ε₁ often grazes zero, so the plasmon can be many eV wide, and another zero could have counted. Its energy hasn't been tested against measurement."], "values": {"unscreened_plasma_energy_of_free_electrons_eV": 3.67, "least_unscreened_plasma_energy_over_polarisations_eV": 3.36, "polarisation_of_plasmon_and_onset": "in the direction in which the crystal conducts best", "lowest_plasmon_eV": 12.01, "interband_onset_eV": null, "reflectance_percent": {"450 nm": 54, "550 nm": 59, "633 nm": 58, "650 nm": 57}, "permittivity_at_633_nm": {"ε1": -1.2, "ε2": 24}, "interband_ε2": {"0.5 eV": 58, "0.75 eV": 37, "1 eV": 29, "1.25 eV": 30, "1.5 eV": 25, "2 eV": 24, "3 eV": 12, "5 eV": 7.0}, "plasmonic_quality_−ε1/ε2_at_633_nm": 0.05, "colour_CIELAB": {"L*": 81, "a*": -1, "b*": 4, "C*": 5}, "sunlight_absorbed_by_an_opaque_piece_percent": 42, "daylight_through_a_10_nm_film_percent": 22, "width_of_hyperbolic_range_eV": 0.0, "absorption_of_a_small_sphere_in_water_um2_per_um3": {"400 to 700 nm": 16, "700 to 1350 nm": 5.2}, "mean_interband_ε2_from_800_to_2500_nm": 34}, "structure": {"cell": {"a": 11.479, "b": 4.597, "c": 6.938, "beta": 114.47}, "sites": [["La", "4i", 0.3496, 0, 0.2316], ["Zn", "2a", 0, 0, 0], ["Zn", "4i", 0.0758, 0, 0.4071], ["In", "4i", 0.3464, 0, 0.7292]], "relaxed_in": "r²SCAN", "starting_structure": "a calculated one from the Alexandria database"}, "ground_state": {"method": "r²SCAN", "program": "dft", "energy_above_hull_meV_per_atom": 62, "magnetic_order": "none"}, "notes_on_the_results": {"notes": ["The free electrons' plasma energy is 3.67 eV (3.9 along b, 3.7 at 48° from a and 3.4 at 24° from c). The plasmon is given for light polarised in the direction in which the crystal conducts best. That polarisation's ε₁ first rises through zero at 1.02 eV, but with an ε₂ of 27 that is too damped to count as a plasmon. The lowest zero that is sharp, or has little loss, is the plasmon at 12.01 eV.", "For light polarised in the direction in which the crystal conducts best, the ε₂ of the transitions between bands is already over 1 at 0.3 eV, the lowest energy that is looked at, so no onset is given. A clear window, in which it stays under 1 just above the plasmon, is looked for only where the plasmon lies under 5 eV.", "At 633 nm, by axis, ε is −7.7 + 26i at 55° from a, −2.6 + 27i along b and 6.7 + 20i at 31° from c. Depending on the polarisation, the reflectance runs from 49 to 64%, a contrast of 14 points by the unrounded values.", "The absorption of a small sphere of it in water has no strong, clear peak between 0.5 and 5 eV, but rises to 69 μm² per μm³ by 5 eV. The sphere's plasmon needs ε₁ near −3.5 and a small ε₂.", "From 0.61 eV to 2.81 eV, ε₁ is negative for one polarisation and positive for another, and that is the widest of several such stretches. But to count as hyperbolic it has to be larger in size than ε₂ in both, and no such range is 0.05 eV wide. Within that stretch it comes nearest at 1.99 eV, where ε is −8.1 + 26i at 56° from a and 6.2 + 20i at 32° from c."]}, "run_times": {"this_property": ["r²SCAN single point with independent-particle optics (7 atoms, 392 k-points, 196-point k-mesh for the optics, 114 bands, k·p interpolation between the k-points): 1.8 min on 4 vCPUs (AMD EPYC)."]}}